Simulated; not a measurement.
{"material": "amorphous C₅₉H₃₂Si₉ at 2.151 g/cm³", "nominal_atomic_percent": {"C": 59.0, "H": 32.0, "Si": 9.0}, "how_its_cells_were_made": "Learned potentials (NEPs) cooled 6 melts of about 131 atoms (starting temperature 4000 K) at 8.8 to 140 K/ps, at the stated density. Of several coolings of each, the amorphous one of lowest energy was annealed by the learned potential PET-MAD. The amorphous ones were 6 from NEP89. VASP, in r²SCAN+rVV10 without spin, then relaxed each glass's atoms at 0 K. Springs hindered gas molecules from forming while it was hot. The density is an input. So fast a quench leaves far more dangling bonds than a real film has, and the composition may really crystallise or unmix.", "remarks": ["Some of these results are doubtful; see the notes after them."], "cell": "Number 2 of 6. One cell's values scatter about the glass's.", "atoms_in_the_cell": {"C": 78, "H": 42, "Si": 12}, "structure": {"method": "A learned potential's quench, last relaxed in r²SCAN+rVV10 by our DFT code.", "cubic_cell_side_angstrom": 10.053, "positions_angstrom": {"C": [[1.46, 5.1, 2.85], [9.48, 4.54, 6.64], [2.07, 6.17, 3.69], [7.3, 1.52, 7.08], [8.12, 8.23, 5.49], [6.72, 2.48, 0.43], [3.87, 7.78, 4.23], [3.49, 1.23, 0.34], [5.36, 3.0, 9.72], [2.71, 0.46, 2.65], [5.91, 1.16, 0.66], [6.8, 1.39, 5.77], [6.06, 8.83, 0.05], [1.93, 8.18, 0.13], [1.5, 3.44, 7.69], [0.33, 8.01, 2.13], [0.28, 4.36, 7.87], [1.13, 7.36, 1.06], [7.22, 2.27, 4.78], [1.0, 7.01, 4.33], [8.2, 4.3, 1.39], [1.53, 1.27, 4.66], [3.36, 6.52, 3.66], [0.28, 7.89, 3.56], [3.83, 0.84, 1.74], [5.71, 0.55, 5.57], [4.38, 5.84, 2.81], [9.59, 3.68, 8.97], [8.56, 3.5, 6.38], [1.24, 1.95, 7.73], [6.67, 5.9, 7.92], [5.36, 8.9, 8.9], [5.18, 0.98, 1.92], [2.49, 3.74, 8.8], [3.97, 1.57, 4.48], [5.12, 0.62, 4.25], [4.81, 1.55, 9.71], [7.1, 3.48, 1.48], [4.39, 3.93, 0.42], [1.74, 9.19, 8.03], [3.14, 9.09, 7.89], [8.2, 2.57, 7.36], [0.28, 0.94, 4.01], [9.77, 8.96, 9.59], [6.55, 4.65, 3.56], [2.5, 5.17, 9.46], [6.89, 2.13, 3.36], [5.84, 9.77, 7.85], [1.2, 2.9, 1.64], [5.81, 5.06, 6.99], [6.06, 0.88, 3.08], [8.82, 9.66, 8.68], [3.95, 8.55, 8.92], [2.75, 1.06, 4.03], [5.06, 9.98, 6.68], [7.94, 3.42, 5.12], [6.87, 10.02, 0.39], [4.01, 5.29, 9.83], [4.01, 2.7, 5.45], [6.3, 3.43, 2.76], [0.65, 6.51, 5.69], [8.34, 5.8, 4.92], [1.7, 3.63, 2.96], [7.7, 0.51, 9.29], [3.28, 7.97, 10.05], [6.29, 7.0, 4.11], [7.71, 4.63, 4.42], [1.15, 8.89, 9.23], [6.89, 0.6, 8.04], [3.72, 9.65, 6.73], [8.0, 1.95, 9.75], [5.63, 7.96, 1.14], [5.2, 7.65, 4.93], [7.62, 6.99, 4.83], [8.62, 2.79, 8.7], [9.53, 5.63, 5.77], [5.77, 5.76, 3.47], [1.54, 6.66, 6.7]], "H": [[3.12, 8.26, 4.86], [0.47, 1.62, 7.04], [9.36, 0.23, 7.96], [8.28, 8.93, 8.08], [8.72, 1.85, 0.53], [2.76, 3.39, 3.12], [9.56, 1.67, 4.27], [6.61, 5.58, 8.96], [4.58, 5.47, 8.92], [4.74, 5.19, 7.15], [3.05, 9.94, 5.94], [0.37, 5.21, 3.0], [4.63, 9.74, 4.01], [4.82, 4.14, 1.38], [1.17, 9.56, 7.19], [3.7, 2.38, 6.46], [2.17, 1.43, 7.5], [5.24, 3.22, 2.65], [0.94, 1.65, 8.73], [6.03, 4.0, 7.1], [4.04, 4.82, 2.65], [2.58, 9.42, 2.65], [1.96, 3.71, 6.73], [5.01, 3.12, 5.54], [3.34, 3.51, 5.15], [8.82, 7.97, 6.28], [1.54, 1.81, 5.59], [5.07, 7.07, 5.84], [3.99, 8.44, 3.36], [2.86, 0.51, 9.87], [6.39, 6.95, 7.88], [7.88, 2.02, 2.88], [2.45, 7.2, 6.5], [7.33, 8.86, 5.88], [3.47, 3.62, 8.35], [5.99, 5.3, 5.95], [5.55, 8.61, 5.24], [4.79, 1.17, 8.71], [5.6, 3.38, 8.73], [1.18, 3.25, 3.84], [5.02, 8.64, 1.79], [7.72, 5.83, 7.64]], "Si": [[1.44, 5.57, 1.02], [9.89, 3.94, 0.7], [9.68, 9.52, 1.32], [4.3, 6.72, 0.95], [7.58, 9.76, 2.38], [9.19, 9.27, 4.17], [8.42, 6.12, 1.55], [6.95, 7.61, 2.41], [9.71, 7.05, 9.87], [0.96, 1.09, 2.19], [2.72, 2.91, 0.4], [1.12, 5.97, 8.34]]}}, "density": {"method": "It's an input.", "g_per_cm3": 2.15}, "pressure": {"method": "The static pressure at that density, in r²SCAN+rVV10 by our DFT code.", "known_error": "It was within 1.5 GPa of VASP's in 19 films. It depends on the quench, and isn't a prediction of a deposited film's stress.", "gpa": 6.4}, "thermal_conductivity": {"method": "Calculated by the harmonic theory of Allen and Feldman, in r²SCAN+rVV10 without spin, by our plane-wave PAW DFT code. That relaxed the cell's atoms again at its volume, to 0.003 eV/Å, and found its force constants by perturbation theory, at 500 eV and the k-point (¼, ¼, ¼). They were interpolated to 4×4×4 wavevectors. The long-ranged forces of the Born charges are left out in this cell, where the filled and empty levels at that k-point, which may be a defect's, lie within 0.5 eV, and the levels there are smeared by 0.05 eV. A mode's diffusivity sums its couplings to the others by the heat flux, and we gave that sum's delta function a Gaussian's standard deviation of 2.3 meV, which is four spacings of the lower half of the modes. The modes have Bose–Einstein statistics, and the structure is frozen at every temperature. Anharmonicity, the long free paths of sound waves, any electrons' heat and a film's interfaces are left out.", "known_error": "It failed its check, and can read far too low. For 17 films of silicon nitride, silicon and carbon at room temperature, it gave a median 0.7 of the measured value, and 0.4 to 1.0 for eight in ten. It told them apart no better than one constant does. Hydrogenated silicon came out at a third of the measured value, and a bulk diamond-like carbon at under a tenth. Three carbon films read 0.8 to 1.5 at room temperature, and 0.4 to 0.9 at 100 K.", "cautions": ["Some of these results are doubtful; see the notes after them."], "at_300_k_w_per_m_k": 1.06, "along_x_y_and_z_at_300_k_w_per_m_k": [1.21, 0.908, 1.05], "by_temperature_w_per_m_k": {"100 K": 0.372, "150 K": 0.598, "200 K": 0.787, "250 K": 0.938, "300 K": 1.06, "400 K": 1.23, "500 K": 1.34, "600 K": 1.41}, "notes_on_the_results": {"cautions": ["In this cell, halving or doubling the Gaussian changes the value at 100 K by 11%."]}}, "notes_on_the_results": {"remarks": ["The cells together hold free molecules, which a real film might lose: 1 C2H6."]}, "run_times": ["r²SCAN+rVV10 relaxation, perturbation theory and Allen–Feldman sums in our DFT code (132 atoms): 463 s on 16 vCPUs (AMD EPYC)."]}